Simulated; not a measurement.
{"formula": "Ba3In2O5Te", "space_group": "P4/mmm", "property": "infrared spectrum", "method": {"name": "r²SCAN, from the harmonic vibrations at Γ and the Born charges", "program": "dft", "known_error": "In our tests of r²SCAN on 200 measured infrared and Raman lines of 41 crystals, half of the frequencies were within 1.6% and nine in ten within 7%, soft ones worst, but no intensity was compared with a measurement."}, "notes": ["By symmetry, the optical modes are 3A1g + B1g + 4Eg, seen in Raman spectra alone; 5A2u + 6Eu, seen in infrared spectra alone; and B2u, seen in neither.", "Only a few kinds of bond are examined in naming a mode's motion, so it may also stretch others.", "The lines are at their harmonic, transverse frequencies. Stability away from Γ wasn't calculated. Intensities are areas, averaged over directions and for a mole of the formula as it's written. A relative one has the largest as 100, and is null where symmetry forbids the line. Brackets give the direction of the field that is absorbed. Only the main shares of the kinetic energy are given.", "The remaining notes are on the crystal's structure and ground state.", "The gap of an oxide of Zn, Cd, In or tetravalent Sn in r²SCAN is often half the real one.", "With spin–orbit coupling a gap in r²SCAN is usually too narrow, so it needn't be nearer the real one than the gap without."], "caution": "Some of these results are doubtful; see the notes after them.", "structure": {"cell": {"a": 4.266, "c": 11.963}, "sites": [["Ba", "1a", 0, 0, 0], ["Ba", "2g", 0, 0, 0.3347], ["In", "2h", 0.5, 0.5, 0.1727], ["O", "1c", 0.5, 0.5, 0], ["O", "4i", 0, 0.5, 0.1942], ["Te", "1d", 0.5, 0.5, 0.5]], "relaxed_in": "r²SCAN", "starting_structure": "a calculated one, made by putting other elements into a structure from the Materials Project or the Crystallography Open Database and relaxing it with the learned potential PET-OMat"}, "values": {"infrared_active_lines": 11, "strongest_line_cm-1": null}, "ground_state": {"method": "r²SCAN", "program": "dft", "energy_above_hull_meV_per_atom": 0, "magnetic_order": "none"}, "notes_on_the_results": {"notes": ["In r²SCAN the least direct gap is only 0.25 eV, under our limit of 0.3 eV, below which the response to a field may not be converged. So the spectrum's numbers are only as calculated, and none but the number of lines counts as a value.", "The second strongest line, at 524 cm⁻¹, is 82% as strong as the strongest, so a small error could make them change places.", "The Born charges, as means over directions and each element's atoms, are 2.63 for Ba, 3.55 for In, −2.55 for O and −2.22 for Te. A line's dipole needn't follow from the mean Born charges, since their principal values run from −3.80 to −1.98 for O.", "The highest longitudinal wave lies at 730 cm⁻¹.", "Spin–orbit coupling closes the gap in r²SCAN, so these values, which leave it out, may be far off."]}, "run_times": {"this_property": ["r²SCAN DFPT Γ-point phonons, permittivity and Born charges with their ground state (11 atoms, 196 k-points, further k-points of its own for the field's response): 79 s on 16 vCPUs (Intel Xeon).", "r²SCAN DFPT Γ-point phonons with their ground state (11 atoms, 726 k-points): 93 s on 16 vCPUs (AMD EPYC).", "Together these used 46 vCPU-minutes."]}}